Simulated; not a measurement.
{"material": "C2/m CuAl(001) on I4₁/amd Mo₂N(001)", "family": "joints between two conductors", "design": {"substrate": "Mo2N", "film": "CuAl", "fit": 1}, "method": "One abrupt interface between two stoichiometric slabs in vacuum, at 0 K, with the film strained to the substrate. Indices are on the axes of each space group's standard setting. Each crystal was relaxed beforehand in r²SCAN+rVV10 in VASP. The learned potential PET-MAD ranked its faces and endings, and with D3 chose the arrangement, and but for magnetic metals and some other magnets set the film's thinning and inner displacements and each slab's far face, which DFT holds as they are. r²SCAN+rVV10 in our DFT code (PAW, 480 eV, dipole correction) relaxed up to 6 Å on each side of the interface, and the same atoms of each slab alone, for up to three pairs of endings. The values are those of the pair with the highest work of separation less the cost of its two cuts, which is the potential's less what the bare slabs gain in DFT.", "check_against_measurements": {"summary": "The works were compared with published values for 30 pairs. The 6 pairs of solid elements, whose values rest on estimated surface energies, were 0.27 J/m² off (root mean square), but the 24 of a metal on a carbide, nitride or boride, mostly measured as liquid drops and then raised by 28% (the median by which the solid metals' calculated surface energies exceed their liquids' measured surface tensions), were 1.3 J/m² too high on average, and their differences hardly beat predicting none (1.15 against 1.26 J/m²). The work functions of 41 faces, nearly all of elements, were 0.31 eV off, and 0.11 eV too low on average. Works between other compounds, and the distance, are unchecked. About a fifth of the library was added after this comparison: most of its magnets, ordered alloys and semimetals, every crystal of over 24 atoms, and those with Pr, Nd or a noble gas.", "properties": {"work of separation": {"bar": "missed, with an error in a change of 1.18 J/m², against a bar of 0.45 and 1.44 for predicting no change", "least_change_taken_as_resolved": "1.45 J/m²"}, "contact potential": {"bar": "missed, with an error in a change of 0.41 eV, against a bar of 0.30 and 0.82 for predicting no change", "least_change_taken_as_resolved": "0.45 eV"}}}, "warnings": ["Nothing tests how far the two crystals would react in time, or whether this interface could be grown. Other faces, endings or oxygen contents can give very different values."], "caution": "Some of these results are doubtful; see the notes after them.", "substrate": {"formula": "Mo2N", "space_group": "I4_1/amd", "lattice_lengths_A": [4.255, 4.255, 7.913], "face": "(001)", "cells_in_the_ending": 1, "outer_planes_before_relaxing": "Mo₂N, Mo₂N at 2.1 Å", "on_the_relaxed_bare_face": "each element's outermost atom lies at a depth of 0.0 Å for N and 0.3 Å for Mo", "bare_work_function_eV": 3.76}, "film": {"formula": "CuAl", "space_group": "C2/m", "lattice_lengths_A": [11.932, 4.062, 6.834], "face": "(001)", "cells_in_the_ending": 1, "outer_planes_before_relaxing": "Cu₂, Al₂ at 1.4 Å, Al at 1.7 Å, Cu₂ at 3.0 Å", "on_the_relaxed_bare_face": "each element's outermost atom lies at a depth of 0.0 Å for Cu and 1.1 Å for Al", "note": "The lattice lengths are the unstrained crystal's, and the bare levels the strained film's.", "bare_work_function_eV": 4.45}, "fit": "3 cells of CuAl(001) on 4 of Mo₂N(001), with [130] along [100], in 72.4 Å² and 162 atoms; the film is strained by +0.9% and −1.2% in the plane and +0.1% along its normal", "values": {"work_of_separation_J_per_m2": 2.73, "shortest_distance_across_A": 2.07, "contact_potential_eV": 0.69}, "standard_errors": {"work_of_separation_J_per_m2": 0.01, "contact_potential_eV": 0.24, "shortest_distance_across_A": 0.04}, "definitions": {"work_of_separation_J_per_m2": "The energy to part the interface into two relaxed slabs, with the film still strained.", "shortest_distance_across_A": "The shortest distance between an atom of the substrate and one of the film.", "contact_potential_eV": "The film's work function less the substrate's, on the bare faces that join.", "standard_errors": "Rough allowances for tied endings, a field in a slab, charge in r²SCAN's bands or a semimetal's gap on the k-mesh. They aren't statistical, and leave out the method's own error."}, "search": ["the learned potential PET-MAD, with D3's dispersion, relaxed 40 placings of 3 pairs of endings, and has a work of separation of 2.99 J/m² for this one", "Mo₂N ends, before relaxing and in one cell of its face, in Mo₂N, Mo₂N at 2.1 Å", "CuAl ends, before relaxing and in one cell of its face, in Cu₂, Al₂ at 1.4 Å, Al at 1.7 Å, Cu₂ at 3.0 Å"], "other_endings": ["in the same DFT with CuAl ending in CuAl₂, Cu₂ at 1.3 Å, Al₂ at 2.7 Å, which ranks 0.03 J/m² behind: contact potential +0.21 eV and work of separation 2.71 J/m², with a bare work function of 3.97 eV for CuAl and Al–N nearest across (its joined cell's furthest atom, of Cu, moved 0.42 Å)", "in the same DFT with CuAl ending in Cu₂, CuAl₂ at 1.3 Å, Cu₂ at 2.7 Å, which ranks 0.27 J/m² behind: contact potential +1.06 eV and work of separation 2.59 J/m², with a bare work function of 4.81 eV for CuAl and Cu–N nearest across (its joined cell's furthest atom, of Cu, moved 1.37 Å; less sure, for a rearranged joined cell)", "another pair of endings ties with the first, in this ranking or in the potential's alone, so its values could have come first"], "bonding": "shortest distance across 2.07 Å (Cu–N, the film's atom first); contacts within 1.17 times their covalent radii and 0.7 Å of both atoms' shortest: Cu–N 1.4 per nm² at 2.07 Å, Cu–Mo 19.3 per nm² at 2.53–3.16 Å, Al–Mo 11.0 per nm² at 2.60–3.21 Å", "structure": {"cell_A": [[8.51, 0.0, 0.0], [0.0, 8.51, 0.0], [0.0, 0.0, 40.32]], "symbols": "Mo N Mo Mo N Mo Mo N Mo Mo N Mo Mo N Mo Mo N Mo Mo N Mo Mo N Mo Mo N Mo Mo N Mo Mo N Mo Mo N Mo Mo N Mo Mo N Mo Mo N Mo Mo N Mo Mo N Mo Mo N Mo Mo N Mo Mo N Mo Mo N Mo Mo N Mo Mo N Mo Mo N Mo Al Cu Al Cu Cu Al Al Al Cu Cu Al Cu Al Cu Cu Al Al Al Cu Cu Al Cu Al Cu Cu Al Al Al Cu Cu Al Cu Al Cu Cu Al Al Al Cu Cu Al Cu Al Cu Cu Al Al Al Cu Cu Al Cu Al Cu Cu Al Al Al Cu Cu Al Cu Al Cu Cu Al Al Al Cu Cu Al Cu Al Cu Cu Al Al Al Cu Cu Al Cu Al Cu Cu Al Al Al Cu Cu", "substrate_atoms": 72, "positions_from_the_learned_potential_A": [[2.1, 2.26, 6.86], [8.48, 2.05, 6.56], [4.24, 4.22, 6.9], [2.1, 0.01, 8.61], [2.09, 2.11, 8.85], [4.23, 2.08, 8.73], [8.48, 0.02, 10.66], [2.08, 0.0, 10.74], [2.14, 2.13, 10.92], [8.5, 2.13, 12.55], [0.08, 0.0, 12.74], [2.18, 4.25, 12.81], [2.19, 2.05, 14.73], [0.07, 2.14, 14.62], [4.3, 4.24, 14.85], [2.06, 8.5, 16.73], [2.06, 2.13, 16.78], [4.18, 2.05, 16.7], [2.1, 6.51, 6.86], [8.48, 6.31, 6.56], [4.24, 8.48, 6.9], [2.1, 4.26, 8.61], [2.09, 6.36, 8.85], [4.23, 6.33, 8.73], [8.48, 4.28, 10.66], [2.08, 4.26, 10.74], [2.14, 6.39, 10.92], [8.49, 6.38, 12.54], [0.09, 4.26, 12.78], [2.19, 0.0, 12.81], [2.18, 6.46, 14.71], [0.07, 6.38, 14.62], [4.22, 8.5, 14.83], [2.23, 4.27, 16.43], [2.11, 6.37, 16.78], [4.19, 6.42, 16.58], [6.36, 2.26, 6.86], [4.23, 2.05, 6.56], [8.5, 4.22, 6.9], [6.36, 0.01, 8.61], [6.34, 2.11, 8.85], [8.48, 2.08, 8.73], [4.22, 0.02, 10.66], [6.33, 0.0, 10.74], [6.4, 2.13, 10.92], [4.24, 2.13, 12.54], [4.34, 0.0, 12.73], [6.46, 4.25, 12.8], [6.44, 2.15, 14.75], [4.33, 2.12, 14.61], [8.46, 4.27, 14.91], [6.44, 0.0, 16.58], [6.34, 2.11, 16.8], [8.45, 2.06, 16.67], [6.36, 6.51, 6.86], [4.23, 6.31, 6.56], [8.5, 8.48, 6.9], [6.36, 4.26, 8.61], [6.34, 6.36, 8.85], [8.48, 6.33, 8.73], [4.22, 4.28, 10.66], [6.33, 4.26, 10.74], [6.4, 6.39, 10.92], [4.24, 6.38, 12.51], [4.34, 4.25, 12.73], [6.44, 0.0, 12.8], [6.45, 6.36, 14.73], [4.34, 6.38, 14.54], [0.04, 0.01, 14.84], [6.3, 4.27, 16.74], [6.35, 6.4, 16.75], [8.45, 6.56, 16.68], [0.66, 4.64, 33.76], [6.76, 4.22, 33.74], [1.52, 0.95, 33.6], [8.33, 2.65, 32.6], [2.34, 2.97, 32.53], [6.68, 4.29, 31.25], [1.03, 4.27, 31.01], [1.01, 1.45, 30.75], [8.19, 5.62, 29.56], [7.92, 3.06, 29.5], [3.42, 1.88, 28.26], [0.99, 1.48, 28.23], [1.38, 3.92, 28.21], [8.23, 5.57, 26.97], [7.97, 3.02, 26.87], [0.95, 1.5, 25.66], [6.63, 4.35, 25.42], [0.97, 4.35, 25.19], [2.45, 2.84, 23.98], [2.19, 0.28, 23.88], [0.48, 1.97, 22.71], [0.94, 4.39, 22.73], [6.97, 3.98, 22.56], [2.44, 2.81, 21.33], [2.09, 0.32, 21.37], [1.03, 4.56, 20.33], [0.6, 1.78, 19.86], [6.79, 4.31, 19.65], [0.09, 4.3, 18.08], [2.13, 3.08, 18.69], [6.34, 1.81, 33.76], [3.92, 1.38, 33.74], [7.2, 6.62, 33.6], [5.49, 8.32, 32.6], [8.01, 0.13, 32.53], [3.84, 1.45, 31.25], [6.7, 1.44, 31.01], [6.68, 7.12, 30.75], [5.36, 2.78, 29.56], [5.08, 0.22, 29.5], [0.58, 7.56, 28.26], [6.66, 7.15, 28.23], [7.06, 1.08, 28.21], [5.4, 2.74, 26.97], [5.13, 0.18, 26.87], [6.62, 7.18, 25.66], [3.79, 1.51, 25.42], [6.64, 1.51, 25.19], [8.13, 0.0, 23.98], [7.87, 5.96, 23.88], [6.18, 7.64, 22.66], [6.56, 1.55, 22.61], [4.13, 1.19, 22.53], [8.09, 0.04, 21.32], [7.86, 5.97, 21.37], [6.36, 1.44, 19.88], [6.7, 7.31, 19.69], [3.61, 1.44, 19.69], [4.69, 8.37, 18.44], [8.22, 0.15, 18.42], [3.5, 7.48, 33.76], [1.09, 7.06, 33.74], [4.36, 3.78, 33.6], [2.66, 5.48, 32.6], [5.17, 5.8, 32.53], [1.01, 7.13, 31.25], [3.86, 7.11, 31.01], [3.85, 4.29, 30.75], [2.52, 8.46, 29.56], [2.25, 5.89, 29.5], [6.26, 4.72, 28.26], [3.82, 4.32, 28.23], [4.22, 6.76, 28.21], [2.56, 8.41, 26.97], [2.3, 5.85, 26.87], [3.78, 4.34, 25.66], [0.96, 7.18, 25.42], [3.8, 7.19, 25.19], [5.29, 5.67, 23.98], [5.03, 3.12, 23.88], [3.4, 4.75, 22.55], [3.76, 7.21, 22.71], [1.33, 6.82, 22.59], [5.38, 5.65, 21.35], [5.02, 3.13, 21.11], [3.58, 7.19, 20.3], [4.36, 3.82, 18.61], [0.97, 7.2, 19.72], [2.49, 5.62, 18.7], [5.03, 5.96, 18.9]], "relaxed_positions_A": [[2.1, 2.26, 6.86], [8.48, 2.05, 6.56], [4.24, 4.22, 6.9], [2.1, 0.01, 8.61], [2.09, 2.11, 8.85], [4.23, 2.08, 8.73], [8.48, 0.02, 10.66], [2.08, 0.0, 10.74], [2.14, 2.13, 10.92], [8.52, 2.13, 12.58], [-0.01, -0.01, 12.75], [2.12, 4.23, 12.83], [2.13, 2.06, 14.6], [-0.02, 2.12, 14.64], [4.26, 4.25, 14.89], [2.1, 8.58, 16.64], [2.11, 2.12, 16.62], [4.32, 2.01, 16.73], [2.1, 6.51, 6.86], [8.48, 6.31, 6.56], [4.24, 8.48, 6.9], [2.1, 4.26, 8.61], [2.09, 6.36, 8.85], [4.23, 6.33, 8.73], [8.48, 4.28, 10.66], [2.08, 4.26, 10.74], [2.14, 6.39, 10.92], [8.5, 6.38, 12.58], [-0.01, 4.25, 12.75], [2.12, 0.01, 12.82], [2.13, 6.45, 14.75], [0.0, 6.38, 14.66], [4.18, 8.48, 14.85], [2.1, 4.21, 16.52], [2.12, 6.43, 16.84], [4.17, 6.4, 16.66], [6.36, 2.26, 6.86], [4.23, 2.05, 6.56], [8.5, 4.22, 6.9], [6.36, 0.01, 8.61], [6.34, 2.11, 8.85], [8.48, 2.08, 8.73], [4.22, 0.02, 10.66], [6.33, 0.0, 10.74], [6.4, 2.13, 10.92], [4.25, 2.12, 12.57], [4.24, -0.01, 12.74], [6.37, 4.25, 12.82], [6.37, 2.2, 14.76], [4.25, 2.13, 14.66], [8.46, 4.25, 14.86], [6.36, -0.05, 16.56], [6.38, 2.11, 16.85], [8.42, 2.12, 16.68], [6.36, 6.51, 6.86], [4.23, 6.31, 6.56], [8.5, 8.48, 6.9], [6.36, 4.26, 8.61], [6.34, 6.36, 8.85], [8.48, 6.33, 8.73], [4.22, 4.28, 10.66], [6.33, 4.26, 10.74], [6.4, 6.39, 10.92], [4.27, 6.38, 12.54], [4.25, 4.25, 12.76], [6.38, -0.02, 12.83], [6.38, 6.34, 14.61], [4.25, 6.38, 14.59], [0.06, -0.01, 14.86], [6.37, 4.31, 16.69], [6.38, 6.39, 16.63], [8.57, 6.4, 16.69], [0.45, 4.89, 33.98], [6.55, 4.47, 33.96], [1.31, 1.2, 33.83], [8.12, 2.9, 32.83], [2.13, 3.22, 32.76], [6.47, 4.54, 31.48], [0.82, 4.53, 31.24], [0.8, 1.7, 30.98], [7.99, 5.87, 29.79], [7.71, 3.31, 29.73], [3.21, 2.13, 28.48], [0.78, 1.73, 28.46], [1.18, 4.17, 28.43], [8.03, 5.82, 27.19], [7.76, 3.27, 27.1], [0.74, 1.75, 25.89], [6.42, 4.6, 25.65], [0.76, 4.6, 25.42], [2.25, 3.09, 24.2], [1.98, 0.54, 24.11], [0.3, 2.2, 22.85], [0.72, 4.63, 22.94], [6.74, 4.25, 22.75], [2.23, 3.02, 21.5], [1.9, 0.55, 21.55], [0.79, 4.79, 20.52], [0.45, 1.84, 19.79], [6.58, 4.51, 19.79], [-0.03, 4.2, 18.29], [2.08, 3.39, 19.02], [6.13, 2.06, 33.98], [3.72, 1.64, 33.96], [6.99, 6.87, 33.83], [5.29, 8.57, 32.83], [7.8, 0.38, 32.76], [3.64, 1.71, 31.48], [6.49, 1.69, 31.24], [6.48, 7.38, 30.98], [5.15, 3.03, 29.79], [4.88, 0.47, 29.73], [0.38, 7.81, 28.48], [6.45, 7.41, 28.46], [6.85, 1.34, 28.43], [5.19, 2.99, 27.19], [4.93, 0.43, 27.1], [6.41, 7.43, 25.89], [3.58, 1.76, 25.65], [6.43, 1.77, 25.42], [7.92, 0.25, 24.2], [7.66, 6.21, 24.11], [5.99, 7.87, 22.83], [6.36, 1.8, 22.9], [3.92, 1.46, 22.72], [7.89, 0.29, 21.51], [7.65, 6.25, 21.53], [6.17, 1.68, 20.29], [6.65, 7.56, 19.63], [3.5, 1.65, 19.78], [4.64, 8.51, 18.53], [8.37, 0.07, 18.17], [3.29, 7.73, 33.98], [0.88, 7.31, 33.96], [4.15, 4.04, 33.83], [2.45, 5.74, 32.83], [4.97, 6.06, 32.76], [0.8, 7.38, 31.48], [3.66, 7.36, 31.24], [3.64, 4.54, 30.98], [2.31, 8.71, 29.79], [2.04, 6.14, 29.73], [6.05, 4.97, 28.48], [3.61, 4.57, 28.46], [4.01, 7.01, 28.43], [2.35, 8.66, 27.19], [2.09, 6.11, 27.1], [3.58, 4.59, 25.89], [0.75, 7.44, 25.65], [3.6, 7.44, 25.42], [5.08, 5.93, 24.2], [4.82, 3.37, 24.11], [3.2, 4.97, 22.74], [3.56, 7.47, 22.93], [1.12, 7.07, 22.82], [5.17, 5.92, 21.56], [4.77, 3.42, 21.28], [3.44, 7.48, 20.48], [4.24, 4.07, 18.32], [0.83, 7.41, 19.94], [2.32, 5.84, 18.82], [4.82, 6.13, 19.17]], "largest_force_eV_per_A": 0.079}, "notes_on_the_results": {"warnings": ["The joined cell has rearranged, moving an atom of Al in CuAl by 1.9 Å, and another search could end elsewhere.", "The crystals have begun to react or mix, and the values include that. These atoms have lost at least half of their shortest bonds to their own crystal, and are bonded to the other: 1 Cu of CuAl (from Cu to Mo)."]}, "run_times": ["structure search with the learned potential PET-MAD and D3 (162 atoms): 349 s on 16 vCPUs (AMD EPYC).", "r²SCAN+rVV10 relaxation of a slab in our DFT code, 9 runs (72 to 162 atoms): 65 to 1,230 s each on 16 vCPUs (AMD EPYC, Intel Xeon).", "r²SCAN+rVV10 single point of a slab in our DFT code, 7 runs (72 to 162 atoms): 22 to 524 s each on 16 vCPUs (AMD EPYC, Intel Xeon)."]}